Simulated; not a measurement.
{"formula": "Ti4FeIr5", "space_group": "P4/mmm", "property": "relaxed structure and formation energy", "method": {"name": "r²SCAN", "program": "dft", "known_error": "On magnetic metals in our tests, it missed measured formation enthalpies by 0.08 eV per atom and volumes by 2% on average. Its competing phases and elements may have used any of our builds. Put on one zero, their energies agreed within 0.13 meV per atom in nine of ten, but about one magnetic run in fifty ended in another state."}, "notes": ["A learned potential took the relaxation's first steps, and DFT finished it. No distortion of lower symmetry was looked for, except any that an order of spins or orbitals brings, so the crystal may be unstable against one.", "The values with spin–orbit coupling rest on a further run, with no atom moved and the spins started along c. All the others leave it out.", "The hull is built from a list of measured and predicted phases of these elements, in the same method. Most of those were relaxed by a learned potential and then loosely by DFT, which in a few left the potential's cell as it was.", "In our tests the cohesive energies of 22 transition metals missed by 0.4 eV per atom on average, and a compound carries its elements' errors in proportion.", "The states at the Fermi level are averaged over about 0.1 eV.", "A label such as Ti1 counts that element's sites, in the structure's order.", "The formation energy is relative to ω-Ti (lower in r²SCAN than its usual form), ferromagnetic bcc Fe and fcc Ir.", "Our list of phases has no other structure of this formula, so none was compared.", "r²SCAN puts the magnetic metals Cr, Fe and Co too low in energy beside many of their compounds, so one that has been made can seem unstable, most of all where that element is among its competing phases. In our tests, the formation energies of CoSb, Co₂P, Zr₂Co, HfCo₂, FeGe, FeSi and Cr₃Si lay about 0.1 to 0.2 eV per atom above measured ones, but those of Pt's alloys with Cr or Fe (CrPt₃, FePt, FePt₃ and Fe₃Pt) lay about as far below.", "r²SCAN can give a metal moments that are too large, or that the real one lacks, and can choose the wrong order."], "caution": "Some of these results are doubtful; see the notes after them.", "values": {"formation_energy_eV_per_atom": -0.758, "energy_above_hull_meV_per_atom": 86, "cohesive_energy_eV_per_atom": 6.66, "band_gap_eV": 0.0, "states_at_fermi_level_per_eV_per_atom": 0.78, "unenhanced_sommerfeld_coefficient_mJ_per_K2_per_mol_of_atoms": 1.83, "density_g_per_cm3": 13.7, "volume_Å3_per_atom": 14.64, "magnetic_order": "ferromagnetic", "kind_of_order_is_decided_in_this_method": false, "net_moment_μB_per_formula_unit": 3.57, "formation_energy_with_spin_orbit_eV_per_atom": -0.75, "band_gap_with_spin_orbit_eV": 0.0, "states_at_fermi_level_with_spin_orbit_per_eV_per_atom": 0.78, "dimensions_of_bonding": 3, "is_polar": false, "nearest_neighbours_Å": {"Ti–Ir": 2.61, "Fe–Ir": 2.65}, "neighbours": {"Ti1": "8 Ir (4 at 2.61 and 4 at 2.75 Å), 1 Fe at 2.72 Å and 5 Ti (1 at 3.02 and 4 at 3.18 Å)", "Ti2": "8 Ir (4 at 2.67 and 4 at 2.70 Å) and 6 Ti (1 at 2.97, 1 at 3.02 and 4 at 3.18 Å)", "Fe": "8 Ir at 2.65 Å and 2 Ti at 2.72 Å", "Ir1": "8 Ti at 2.70 Å and 6 Ir (2 at 2.93 and 4 at 3.18 Å)", "Ir2": "4 Ti at 2.61 Å, 4 Fe at 2.65 Å and 2 Ir at 2.79 and 2.90 Å", "Ir3": "8 Ti (4 at 2.67 and 4 at 2.75 Å) and 6 Ir (1 at 2.90, 1 at 2.93 and 4 at 3.18 Å)"}, "shortest_distances_of_other_pairs_Å": {"Fe–Fe": 3.18}, "lowest_mixture_of_other_formulas": [{"formula": "Ti5FeIr6", "space_group": "Immm", "share_of_atoms": 0.706, "formation_energy_eV_per_atom": -0.864, "structure_is_by_analogy": true}, {"formula": "Ti3Ir4", "space_group": "P-1", "share_of_atoms": 0.247, "formation_energy_eV_per_atom": -0.93, "structure_is_by_analogy": true}, {"formula": "Fe7Ir", "space_group": "Im-3m", "share_of_atoms": 0.047, "formation_energy_eV_per_atom": -0.096, "structure_is_by_analogy": true}], "energy_above_that_mixture_meV_per_atom": 86}, "structure": {"cell": {"a": 3.184, "c": 14.448}, "sites": [["Ti", "2g", 0, 0, 0.1881], ["Ti", "2g", 0, 0, 0.3971], ["Fe", "1a", 0, 0, 0], ["Ir", "1d", 0.5, 0.5, 0.5], ["Ir", "2h", 0.5, 0.5, 0.0966], ["Ir", "2h", 0.5, 0.5, 0.2972]], "relaxed_in": "r²SCAN", "before_relaxation": {"source": "a calculated one from the Alexandria database", "space_group": "P4/mmm", "cell": {"a": 3.207, "c": 14.471}, "sites": [["Ti", "2g", 0, 0, 0.187], ["Ti", "2g", 0, 0, 0.3963], ["Fe", "1a", 0, 0, 0], ["Ir", "1d", 0.5, 0.5, 0.5], ["Ir", "2h", 0.5, 0.5, 0.096], ["Ir", "2h", 0.5, 0.5, 0.2966]]}}, "notes_on_the_results": {"notes": ["The magnetic order is undecided, since the lowest states are too close to rank with confidence."]}, "run_times": {"relaxation_and_ground_state": ["The learned potential PET-OMat, first guess at the structure, which DFT may not use (10 atoms): 13 s on 4 vCPUs (AMD EPYC).", "r²SCAN single point, 4 runs (10 atoms): from 12 s (64 k-points, spin-polarised) to 26 s (256 k-points, spin-polarised, light settings) on 4 vCPUs, summing to 77 s.", "r²SCAN single point, 9 runs (spin-polarised): from 11 s (20 atoms, 128 k-points, light settings) to 44 s (40 atoms, 64 k-points, light settings) on 16 vCPUs (AMD EPYC), summing to 3.4 min.", "r²SCAN relaxation, 3 runs (spin-polarised): from 19 s (10 atoms, 288 k-points, 5 steps) to 2.2 min (20 atoms, 338 k-points, 4 steps) on 16 vCPUs, summing to 2.8 min.", "r²SCAN single point with band energies (10 atoms, 676 k-points, bands at 162 k-points, spin-polarised): 28 s on 16 vCPUs (AMD EPYC).", "r²SCAN single point with density of states (10 atoms, 162 k-points, 1,296-point k-mesh for the density of states, spin-polarised): 17 s on 16 vCPUs (Intel Xeon).", "r²SCAN+SOC single point with density of states (10 atoms, 162 k-points, 1,296-point k-mesh for the density of states): 55 s on 16 vCPUs (AMD EPYC).", "Together these used 2.2 vCPU-hours."]}}